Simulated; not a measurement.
{"formula": "Mg3CdO4", "space_group": "Pmn2_1", "property": "dielectric response", "method": {"name": "r²SCAN perturbation theory, at 0 K", "program": "dft", "known_error": "In our tests against measurements, in r²SCAN, electronic permittivities of main-group and closed-shell compounds were typically 4% too high (65 crystals), and static ones under 20 were 4% off (85, mostly measured at room temperature)."}, "notes": ["The indices and the reflectance, at normal incidence, hold well below the gap and above the vibrations, and the polarisability is by Clausius and Mossotti's relation. A single permittivity is a mean over directions, and the single index and the reflectance follow from the mean electronic permittivity. The principal indices are listed lowest first, and the birefringence is their spread.", "Tensors have x along a and y in the plane of a and b, and a Born tensor is that of the atom at its site's listed position, with a row for each direction of the field. An element's sites are numbered in the structure's order.", "The listed frequencies are harmonic, at Γ and transverse, with each degenerate set given once. Stability away from Γ wasn't calculated.", "The static permittivity is for a cell that keeps its shape, so it leaves out any part from a piezoelectric strain.", "The remaining notes are on the crystal's structure and ground state.", "The gap in r²SCAN is typically 20 to 30% too narrow, by our tests."], "caution": "The crystal's structure or ground state is in some doubt; see the notes after the results.", "structure": {"cell": {"a": 6.705, "b": 5.798, "c": 5.269}, "sites": [["Mg", "2a", 0, 0.1748, 0], ["Mg", "4b", 0.2488, 0.6642, 0.0006], ["Cd", "2a", 0, 0.8355, 0.5057], ["O", "2a", 0, 0.1978, 0.6256], ["O", "2a", 0, 0.8402, 0.0797], ["O", "4b", 0.2311, 0.3457, 0.127]], "relaxed_in": "r²SCAN", "starting_structure": "a calculated one from the Alexandria database"}, "values": {"static_permittivity": 6.63, "electronic_permittivity": 3.28, "ionic_permittivity": 3.35, "refractive_index": 1.81, "principal_refractive_indices": [1.796, 1.801, 1.833], "birefringence": 0.037, "reflectance_below_the_gap": 0.083, "electronic_polarisability_Å3_per_formula_unit": 10.5, "static_permittivity_tensor": [[6.17, 0, 0], [0, 6.16, 0], [0, 0, 7.54]], "electronic_permittivity_tensor": [[3.24, 0, 0], [0, 3.23, 0], [0, 0, 3.36]], "born_charges_e": [{"site": "Mg1", "mean": 1.82, "tensor": [[1.88, 0, 0], [0, 1.71, 0.09], [0, -0.14, 1.86]]}, {"site": "Mg2", "mean": 1.87, "tensor": [[1.82, -0.07, 0.13], [0.17, 1.9, -0.04], [-0.12, 0.09, 1.88]]}, {"site": "Cd", "mean": 2.1, "tensor": [[2.04, 0, 0], [0, 2.04, 0], [0, 0.02, 2.24]]}, {"site": "O1", "mean": -1.9, "tensor": [[-1.78, 0, 0], [0, -2.02, -0.09], [0, -0.02, -1.88]]}, {"site": "O2", "mean": -1.92, "tensor": [[-1.79, 0, 0], [0, -1.76, 0], [0, -0.01, -2.23]]}, {"site": "O3", "mean": -1.92, "tensor": [[-2.0, 0.16, 0.06], [0.02, -1.89, -0.05], [0.04, -0.01, -1.88]]}], "infrared_active_frequencies_cm-1": [97, 103, 150, 162, 171, 194, 224, 228, 312, 318, 324, 359, 360, 371, 379, 389, 411, 437, 443, 449, 454, 471, 482, 506, 510, 512, 519, 522, 527, 529, 534, 544, 548, 555, 588], "permittivity_that_each_adds": [0.0, 0.0, 0.04, 0.26, 0.07, 0.0, 0.03, 0.01, 0.01, 0.0, 0.0, 0.08, 0.0, 0.02, 0.22, 0.0, 0.37, 0.0, 0.36, 0.03, 0.29, 0.23, 0.06, 0.26, 0.3, 0.15, 0.11, 0.0, 0.1, 0.03, 0.1, 0.07, 0.08, 0.0, 0.05], "other_optical_frequencies_cm-1": [86, 154, 217, 280, 319, 421, 494, 518, 540, 560], "highest_polar_longitudinal_frequency_cm-1": 679}, "ground_state": {"method": "r²SCAN", "program": "dft", "energy_above_hull_meV_per_atom": 106, "magnetic_order": "none"}, "notes_on_the_results": {"notes": ["Of the 3.35 that the ions add to the mean permittivity, 0.37 comes from the vibration at 411 cm⁻¹ (kinetic energy 69% Mg and 31% O), 0.36 from that at 443 cm⁻¹ (83% O and 14% Mg) and 0.30 from that at 510 cm⁻¹ (73% O and 27% Mg). The lowest vibration that adds 0.1 or more is at 162 cm⁻¹ (53% Cd, 27% Mg and 20% O), and adds 0.26. The polar vibrations' mean frequency, weighted by what each adds and taken over inverse squares, is 351 cm⁻¹. That leaves out those under 162 cm⁻¹, which together add only 0.04.", "The lowest optical vibration's kinetic energy is 82% Cd and 12% O, and the highest one's 76% O and 24% Mg.", "The remaining notes are on the crystal's structure and ground state.", "Another structure of this formula, one built by analogy with a form of Ca₃CdO₄, in space group Cmmm, lies 29 meV per atom below the crystal."]}, "run_times": {"this_property": ["r²SCAN DFPT Γ-point phonons, permittivity and Born charges with their ground state (16 atoms, 72 k-points, further k-points of its own for the field's response): 63 s on 16 vCPUs (AMD EPYC)."]}}